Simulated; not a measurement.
{"formula": "La3Au3Si2", "space_group": "Cmcm", "property": "optical response and colour of a metal", "method": {"name": "r²SCAN", "program": "dft", "known_error": "In our tests on 21 metals, its reflectance near 633 nm missed the measured one by 4 percentage points in the median, but by 19 to 28 in copper, TiN and AuAl₂, and in an earlier test by 38 in VN."}, "notes": ["The spectrum is that of independent particles, without local fields or spin–orbit coupling. The free electrons' damping isn't calculated, but taken as 0.1 eV. The transitions between bands are smeared by 0.1 eV, and their lifetimes, which would smooth peaks and dips, are left out.", "A reflectance is a flat surface's at normal incidence, and the colour is that of its mirror reflection in daylight. They and ε are means over polarisations. The film is free-standing and has that mean ε, and the sunlight is AM1.5G. The sphere is far smaller than the wavelength, and a value for a range is a mean over photon energy.", "r²SCAN puts the filled d bands of Au too high, so any transitions from them begin too low, in a true metal by some tenths of an eV. r²SCAN misplaces the f levels of La, so the transitions from or to them are unreliable.", "The lowest plasmon is taken as the first energy at which ε₁ rises through zero with an ε₂ under 2, or under 5 if that zero is sharp. The strongest peak of energy loss can lie far higher. Over 8 eV ε₁ often grazes zero, so the plasmon can be many eV wide, and another zero could have counted. Its energy hasn't been tested against measurement."], "structure": {"cell": {"a": 4.361, "b": 11.337, "c": 16.025}, "sites": [["La", "4c", 0, 0.0876, 0.25], ["La", "8f", 0, 0.3754, 0.0898], ["Au", "4c", 0, 0.8065, 0.25], ["Au", "8f", 0, 0.0923, 0.0575], ["Si", "8f", 0, 0.3299, 0.6145]], "relaxed_in": "r²SCAN", "starting_structure": "a calculated one from the Alexandria database"}, "values": {"unscreened_plasma_energy_of_free_electrons_eV": 2.16, "least_unscreened_plasma_energy_over_polarisations_eV": 1.65, "polarisation_of_plasmon_and_onset": "along a", "lowest_plasmon_eV": 12.71, "interband_onset_eV": null, "reflectance_percent": {"450 nm": 46, "550 nm": 51, "633 nm": 51, "650 nm": 52}, "permittivity_at_633_nm": {"ε1": 0.4, "ε2": 18}, "interband_ε2": {"0.5 eV": 39, "0.75 eV": 34, "1 eV": 31, "1.25 eV": 28, "1.5 eV": 24, "2 eV": 17, "3 eV": 9.1, "5 eV": 9.3}, "colour_CIELAB": {"L*": 76, "a*": -2, "b*": 5, "C*": 6}, "sunlight_absorbed_by_an_opaque_piece_percent": 48, "daylight_through_a_10_nm_film_percent": 28, "width_of_hyperbolic_range_eV": 0.0, "absorption_of_a_small_sphere_in_water_um2_per_um3": {"400 to 700 nm": 20, "700 to 1350 nm": 5.3}, "mean_interband_ε2_from_800_to_2500_nm": 31}, "ground_state": {"method": "r²SCAN", "program": "dft", "energy_above_hull_meV_per_atom": 71, "magnetic_order": "none"}, "notes_on_the_results": {"notes": ["The free electrons' plasma energy is 2.16 eV (2.6 along a, 1.6 along b and 2.1 along c). The plasmon is given for light polarised along a, where the crystal conducts best. That polarisation's ε₁ first rises through zero at 0.65 eV, but with an ε₂ of 29 that is too damped to count as a plasmon. The lowest zero that is sharp, or has little loss, is the plasmon at 12.71 eV.", "For light polarised along a, the ε₂ of the transitions between bands is already over 1 at 0.3 eV, the lowest energy that is looked at, so no onset is given. A clear window, in which it stays under 1 just above the plasmon, is looked for only where the plasmon lies under 5 eV.", "At 633 nm, by axis, ε is 2.7 + 18i along a, −2.6 + 20i along b and 1.1 + 15i along c. Depending on the polarisation, it reflects 50% along a, 56% along b and 47% along c, a contrast of 9 points.", "The absorption of a small sphere of it in water has no strong, clear peak between 0.5 and 5 eV, but rises to 47 μm² per μm³ by 5 eV. The sphere's plasmon needs ε₁ near −3.5 and a small ε₂.", "From 1.11 eV to 2.29 eV, ε₁ is negative for one polarisation and positive for another, and that is the widest of several such stretches. But to count as hyperbolic it has to be larger in size than ε₂ in both, and no such range is 0.05 eV wide. Within that stretch it comes nearest at 1.56 eV, where ε is 1.8 + 21i along a, 6.5 + 25i along b and −4.3 + 21i along c."]}, "run_times": {"this_property": ["r²SCAN single point with independent-particle optics (16 atoms, 160 k-points, 40-point k-mesh for the optics, 282 bands, k·p interpolation between the k-points): 79 s on 16 vCPUs (Intel Xeon)."]}}